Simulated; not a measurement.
{"formula": "Zn3(BO3)2", "space_group": "C2/c", "property": "infrared spectrum", "method": {"name": "r²SCAN, from the harmonic vibrations at Γ and the Born charges", "program": "dft", "known_error": "In our tests of r²SCAN on 200 measured infrared and Raman lines of 41 crystals, half of the frequencies were within 1.6% and nine in ten within 7%, soft ones worst, but no intensity was compared with a measurement."}, "notes": ["By symmetry, the optical modes are 33Ag + 33Bg, seen in Raman spectra alone; and 32Au + 31Bu, seen in infrared spectra alone.", "Only a few kinds of bond are examined in naming a mode's motion, so it may also stretch others.", "The lines are at their harmonic, transverse frequencies. Stability away from Γ wasn't calculated. Intensities are areas, averaged over directions and for a mole of the formula as it's written. A relative one has the largest as 100, and is null where symmetry forbids the line. Brackets give the direction of the field that is absorbed. Only the main shares of the kinetic energy are given.", "The remaining notes are on the crystal's structure and ground state.", "The gap in r²SCAN is typically 20 to 30% too narrow, by our tests."], "structure": {"cell": {"a": 23.779, "b": 5.034, "c": 8.407, "beta": 103.23}, "sites": [["Zn", "8f", 0.0499, 0.1754, 0.1771], ["Zn", "8f", 0.1271, 0.3166, 0.8795], ["Zn", "8f", 0.2091, 0.3081, 0.211], ["B", "8f", 0.0654, 0.3231, 0.538], ["B", "8f", 0.1871, 0.1851, 0.5196], ["O", "8f", 0.0364, 0.1977, 0.3994], ["O", "8f", 0.0805, 0.1812, 0.6812], ["O", "8f", 0.0811, 0.4131, 0.0404], ["O", "8f", 0.1629, 0.3244, 0.3788], ["O", "8f", 0.1843, 0.0876, 0.0199], ["O", "8f", 0.2153, 0.3154, 0.6596]], "relaxed_in": "r²SCAN", "starting_structure": "a measured one from the Crystallography Open Database"}, "values": {"infrared_active_lines": 63, "strongest_line_cm-1": 1247, "its_intensity_km_per_mol": 2133, "total_intensity_km_per_mol": 7594, "highest_polar_longitudinal_frequency_cm-1": 1406, "lines": [{"frequency_cm-1": 56, "symmetry": "Bg", "relative_intensity": null, "raman_active": true, "kinetic_energy": "Zn 57%, O 36%"}, {"frequency_cm-1": 62, "symmetry": "Bg", "relative_intensity": null, "raman_active": true, "kinetic_energy": "Zn 79%, O 18%"}, {"frequency_cm-1": 72, "symmetry": "Ag", "relative_intensity": null, "raman_active": true, "kinetic_energy": "Zn 72%, O 24%"}, {"frequency_cm-1": 73, "symmetry": "Au (∥ b)", "relative_intensity": 0, "raman_active": false, "kinetic_energy": "Zn 74%, O 22%"}, {"frequency_cm-1": 79, "symmetry": "Bu (⊥ b)", "relative_intensity": 0, "raman_active": false, "kinetic_energy": "Zn 63%, O 30%"}, {"frequency_cm-1": 82, "symmetry": "Bg", "relative_intensity": null, "raman_active": true, "kinetic_energy": "Zn 66%, O 31%"}, {"frequency_cm-1": 86, "symmetry": "Ag", "relative_intensity": null, "raman_active": true, "kinetic_energy": "Zn 69%, O 26%"}, {"frequency_cm-1": 90, "symmetry": "Au (∥ b)", "relative_intensity": 0, "raman_active": false, "kinetic_energy": "Zn 74%, O 22%"}, {"frequency_cm-1": 92, "symmetry": "Au (∥ b)", "relative_intensity": 0, "raman_active": false, "kinetic_energy": "Zn 72%, O 25%"}, {"frequency_cm-1": 92, "symmetry": "Bg", "relative_intensity": null, "raman_active": true, "kinetic_energy": "Zn 67%, O 31%"}, {"frequency_cm-1": 92, "symmetry": "Bu (⊥ b)", "relative_intensity": 0, "raman_active": false, "kinetic_energy": "Zn 65%, O 29%"}, {"frequency_cm-1": 98, "symmetry": "Ag", "relative_intensity": null, "raman_active": true, "kinetic_energy": "Zn 62%, O 34%"}, {"frequency_cm-1": 105, "symmetry": "Ag", "relative_intensity": null, "raman_active": true, "kinetic_energy": "O 49%, Zn 44%"}, {"frequency_cm-1": 107, "symmetry": "Bg", "relative_intensity": null, "raman_active": true, "kinetic_energy": "O 54%, Zn 42%"}, {"frequency_cm-1": 110, "symmetry": "Bu (⊥ b)", "relative_intensity": 0, "raman_active": false, "kinetic_energy": "Zn 65%, O 31%"}, {"frequency_cm-1": 117, "symmetry": "Bg", "relative_intensity": null, "raman_active": true, "kinetic_energy": "Zn 53%, O 45%"}, {"frequency_cm-1": 120, "symmetry": "Ag", "relative_intensity": null, "raman_active": true, "kinetic_energy": "Zn 52%, O 42%"}, {"frequency_cm-1": 125, "symmetry": "Bu (⊥ b)", "relative_intensity": 1, "raman_active": false, "kinetic_energy": "Zn 53%, O 41%"}, {"frequency_cm-1": 126, "symmetry": "Bg", "relative_intensity": null, "raman_active": true, "kinetic_energy": "Zn 60%, O 34%"}, {"frequency_cm-1": 131, "symmetry": "Au (∥ b)", "relative_intensity": 0, "raman_active": false, "kinetic_energy": "O 74%, Zn 23%"}, {"frequency_cm-1": 132, "symmetry": "Ag", "relative_intensity": null, "raman_active": true, "kinetic_energy": "Zn 64%, O 35%"}, {"frequency_cm-1": 134, "symmetry": "Au (∥ b)", "relative_intensity": 0, "raman_active": false, "kinetic_energy": "Zn 54%, O 41%"}, {"frequency_cm-1": 140, "symmetry": "Bu (⊥ b)", "relative_intensity": 2, "raman_active": false, "kinetic_energy": "Zn 59%, O 39%"}, {"frequency_cm-1": 142, "symmetry": "Ag", "relative_intensity": null, "raman_active": true, "kinetic_energy": "Zn 55%, O 40%"}, {"frequency_cm-1": 147, "symmetry": "Au (∥ b)", "relative_intensity": 0, "raman_active": false, "kinetic_energy": "Zn 63%, O 34%"}, {"frequency_cm-1": 150, "symmetry": "Au (∥ b)", "relative_intensity": 0, "raman_active": false, "kinetic_energy": "Zn 77%, O 22%"}, {"frequency_cm-1": 151, "symmetry": "Bu (⊥ b)", "relative_intensity": 3, "raman_active": false, "kinetic_energy": "O 64%, Zn 31%"}, {"frequency_cm-1": 154, "symmetry": "Ag", "relative_intensity": null, "raman_active": true, "kinetic_energy": "Zn 75%, O 22%"}, {"frequency_cm-1": 156, "symmetry": "Bg", "relative_intensity": null, "raman_active": true, "kinetic_energy": "O 78%, Zn 19%", "motion": "turns BO₃ groups"}, {"frequency_cm-1": 162, "symmetry": "Ag", "relative_intensity": null, "raman_active": true, "kinetic_energy": "Zn 54%, O 41%"}, {"frequency_cm-1": 172, "symmetry": "Bg", "relative_intensity": null, "raman_active": true, "kinetic_energy": "O 54%, Zn 45%"}, {"frequency_cm-1": 178, "symmetry": "Bu (⊥ b)", "relative_intensity": 1, "raman_active": false, "kinetic_energy": "Zn 76%, O 22%"}, {"frequency_cm-1": 181, "symmetry": "Ag", "relative_intensity": null, "raman_active": true, "kinetic_energy": "Zn 62%, O 34%"}, {"frequency_cm-1": 181, "symmetry": "Bu (⊥ b)", "relative_intensity": 4, "raman_active": false, "kinetic_energy": "Zn 63%, O 35%"}, {"frequency_cm-1": 184, "symmetry": "Au (∥ b)", "relative_intensity": 0, "raman_active": false, "kinetic_energy": "Zn 71%, O 29%"}, {"frequency_cm-1": 187, "symmetry": "Bg", "relative_intensity": null, "raman_active": true, "kinetic_energy": "O 57%, Zn 38%"}, {"frequency_cm-1": 188, "symmetry": "Au (∥ b)", "relative_intensity": 0, "raman_active": false, "kinetic_energy": "O 69%, Zn 29%", "motion": "turns BO₃ groups"}, {"frequency_cm-1": 191, "symmetry": "Bu (⊥ b)", "relative_intensity": 0, "raman_active": false, "kinetic_energy": "O 63%, Zn 33%"}, {"frequency_cm-1": 201, "symmetry": "Bg", "relative_intensity": null, "raman_active": true, "kinetic_energy": "Zn 86%"}, {"frequency_cm-1": 205, "symmetry": "Au (∥ b)", "relative_intensity": 0, "raman_active": false, "kinetic_energy": "O 78%, Zn 17%"}, {"frequency_cm-1": 206, "symmetry": "Bu (⊥ b)", "relative_intensity": 5, "raman_active": false, "kinetic_energy": "O 67%, Zn 30%"}, {"frequency_cm-1": 208, "symmetry": "Ag", "relative_intensity": null, "raman_active": true, "kinetic_energy": "O 70%, Zn 27%"}, {"frequency_cm-1": 221, "symmetry": "Au (∥ b)", "relative_intensity": 1, "raman_active": false, "kinetic_energy": "O 60%, Zn 35%"}, {"frequency_cm-1": 224, "symmetry": "Ag", "relative_intensity": null, "raman_active": true, "kinetic_energy": "O 64%, Zn 35%"}, {"frequency_cm-1": 228, "symmetry": "Ag", "relative_intensity": null, "raman_active": true, "kinetic_energy": "Zn 80%, O 18%"}, {"frequency_cm-1": 230, "symmetry": "Bu (⊥ b)", "relative_intensity": 1, "raman_active": false, "kinetic_energy": "O 54%, Zn 42%"}, {"frequency_cm-1": 230, "symmetry": "Bg", "relative_intensity": null, "raman_active": true, "kinetic_energy": "Zn 62%, O 35%"}, {"frequency_cm-1": 253, "symmetry": "Bg", "relative_intensity": null, "raman_active": true, "kinetic_energy": "Zn 53%, O 39%"}, {"frequency_cm-1": 259, "symmetry": "Au (∥ b)", "relative_intensity": 0, "raman_active": false, "kinetic_energy": "Zn 65%, O 31%"}, {"frequency_cm-1": 266, "symmetry": "Bu (⊥ b)", "relative_intensity": 6, "raman_active": false, "kinetic_energy": "Zn 51%, O 45%"}, {"frequency_cm-1": 280, "symmetry": "Au (∥ b)", "relative_intensity": 1, "raman_active": false, "kinetic_energy": "Zn 54%, O 40%"}, {"frequency_cm-1": 287, "symmetry": "Au (∥ b)", "relative_intensity": 6, "raman_active": false, "kinetic_energy": "O 50%, Zn 45%"}, {"frequency_cm-1": 287, "symmetry": "Bg", "relative_intensity": null, "raman_active": true, "kinetic_energy": "Zn 49%, O 47%"}, {"frequency_cm-1": 297, "symmetry": "Bu (⊥ b)", "relative_intensity": 5, "raman_active": false, "kinetic_energy": "O 55%, Zn 38%"}, {"frequency_cm-1": 299, "symmetry": "Ag", "relative_intensity": null, "raman_active": true, "kinetic_energy": "O 62%, Zn 32%", "motion": "shifts BO₃ groups"}, {"frequency_cm-1": 301, "symmetry": "Bg", "relative_intensity": null, "raman_active": true, "kinetic_energy": "O 63%, Zn 29%", "motion": "shifts BO₃ groups"}, {"frequency_cm-1": 310, "symmetry": "Ag", "relative_intensity": null, "raman_active": true, "kinetic_energy": "O 58%, Zn 33%"}, {"frequency_cm-1": 349, "symmetry": "Ag", "relative_intensity": null, "raman_active": true, "kinetic_energy": "O 81%", "motion": "stretches Zn–O"}, {"frequency_cm-1": 361, "symmetry": "Au (∥ b)", "relative_intensity": 0, "raman_active": false, "kinetic_energy": "O 73%", "motion": "shifts BO₃ groups"}, {"frequency_cm-1": 368, "symmetry": "Bg", "relative_intensity": null, "raman_active": true, "kinetic_energy": "O 70%, Zn 17%", "motion": "shifts BO₃ groups"}, {"frequency_cm-1": 373, "symmetry": "Au (∥ b)", "relative_intensity": 14, "raman_active": false, "kinetic_energy": "O 65%, Zn 21%", "motion": "shifts BO₃ groups"}, {"frequency_cm-1": 379, "symmetry": "Bu (⊥ b)", "relative_intensity": 5, "raman_active": false, "kinetic_energy": "O 65%, Zn 22%", "motion": "stretches Zn–O"}, {"frequency_cm-1": 396, "symmetry": "Ag", "relative_intensity": null, "raman_active": true, "kinetic_energy": "O 73%", "motion": "stretches Zn–O"}, {"frequency_cm-1": 397, "symmetry": "Bu (⊥ b)", "relative_intensity": 4, "raman_active": false, "kinetic_energy": "O 73%, Zn 17%", "motion": "stretches Zn–O"}, {"frequency_cm-1": 398, "symmetry": "Ag", "relative_intensity": null, "raman_active": true, "kinetic_energy": "O 70%, Zn 17%", "motion": "shifts BO₃ groups"}, {"frequency_cm-1": 403, "symmetry": "Bg", "relative_intensity": null, "raman_active": true, "kinetic_energy": "O 69%, Zn 18%", "motion": "stretches Zn–O"}, {"frequency_cm-1": 415, "symmetry": "Bg", "relative_intensity": null, "raman_active": true, "kinetic_energy": "O 70%, B 15%", "motion": "stretches Zn–O"}, {"frequency_cm-1": 418, "symmetry": "Bu (⊥ b)", "relative_intensity": 8, "raman_active": false, "kinetic_energy": "O 59%, Zn 25%, B 15%", "motion": "stretches Zn–O"}, {"frequency_cm-1": 419, "symmetry": "Au (∥ b)", "relative_intensity": 2, "raman_active": false, "kinetic_energy": "O 78%, B 16%", "motion": "stretches Zn–O"}, {"frequency_cm-1": 435, "symmetry": "Bg", "relative_intensity": null, "raman_active": true, "kinetic_energy": "O 79%, Zn 16%", "motion": "turns BO₃ groups"}, {"frequency_cm-1": 440, "symmetry": "Bu (⊥ b)", "relative_intensity": 6, "raman_active": false, "kinetic_energy": "O 65%, Zn 20%, B 15%", "motion": "stretches Zn–O"}, {"frequency_cm-1": 441, "symmetry": "Bg", "relative_intensity": null, "raman_active": true, "kinetic_energy": "O 77%", "motion": "stretches Zn–O"}, {"frequency_cm-1": 446, "symmetry": "Au (∥ b)", "relative_intensity": 2, "raman_active": false, "kinetic_energy": "O 70%, Zn 18%", "motion": "stretches Zn–O"}, {"frequency_cm-1": 448, "symmetry": "Au (∥ b)", "relative_intensity": 0, "raman_active": false, "kinetic_energy": "O 86%", "motion": "turns BO₃ groups"}, {"frequency_cm-1": 452, "symmetry": "Ag", "relative_intensity": null, "raman_active": true, "kinetic_energy": "O 80%", "motion": "turns BO₃ groups"}, {"frequency_cm-1": 470, "symmetry": "Ag", "relative_intensity": null, "raman_active": true, "kinetic_energy": "O 79%", "motion": "stretches Zn–O"}, {"frequency_cm-1": 471, "symmetry": "Bg", "relative_intensity": null, "raman_active": true, "kinetic_energy": "O 82%", "motion": "turns BO₃ groups"}, {"frequency_cm-1": 478, "symmetry": "Ag", "relative_intensity": null, "raman_active": true, "kinetic_energy": "O 77%", "motion": "stretches Zn–O"}, {"frequency_cm-1": 484, "symmetry": "Au (∥ b)", "relative_intensity": 0, "raman_active": false, "kinetic_energy": "O 81%", "motion": "turns BO₃ groups"}, {"frequency_cm-1": 485, "symmetry": "Bu (⊥ b)", "relative_intensity": 0, "raman_active": false, "kinetic_energy": "O 92%", "motion": "turns BO₃ groups"}, {"frequency_cm-1": 498, "symmetry": "Bu (⊥ b)", "relative_intensity": 0, "raman_active": false, "kinetic_energy": "O 92%", "motion": "turns BO₃ groups"}, {"frequency_cm-1": 596, "symmetry": "Bu (⊥ b)", "relative_intensity": 0, "raman_active": false, "kinetic_energy": "O 77%, B 20%", "motion": "bends BO₃ groups"}, {"frequency_cm-1": 604, "symmetry": "Au (∥ b)", "relative_intensity": 0, "raman_active": false, "kinetic_energy": "O 73%, B 24%", "motion": "bends BO₃ groups"}, {"frequency_cm-1": 604, "symmetry": "Ag", "relative_intensity": null, "raman_active": true, "kinetic_energy": "O 78%, B 19%", "motion": "bends BO₃ groups"}, {"frequency_cm-1": 608, "symmetry": "Bg", "relative_intensity": null, "raman_active": true, "kinetic_energy": "O 76%, B 20%", "motion": "bends BO₃ groups"}, {"frequency_cm-1": 619, "symmetry": "Bu (⊥ b)", "relative_intensity": 0, "raman_active": false, "kinetic_energy": "O 76%, B 23%", "motion": "bends BO₃ groups"}, {"frequency_cm-1": 622, "symmetry": "Au (∥ b)", "relative_intensity": 0, "raman_active": false, "kinetic_energy": "O 75%, B 23%", "motion": "bends BO₃ groups"}, {"frequency_cm-1": 629, "symmetry": "Ag", "relative_intensity": null, "raman_active": true, "kinetic_energy": "O 80%, B 18%", "motion": "bends BO₃ groups"}, {"frequency_cm-1": 631, "symmetry": "Bg", "relative_intensity": null, "raman_active": true, "kinetic_energy": "O 80%, B 19%", "motion": "bends BO₃ groups"}, {"frequency_cm-1": 663, "symmetry": "Ag", "relative_intensity": null, "raman_active": true, "kinetic_energy": "O 91%", "motion": "bends BO₃ groups"}, {"frequency_cm-1": 674, "symmetry": "Bu (⊥ b)", "relative_intensity": 2, "raman_active": false, "kinetic_energy": "O 90%", "motion": "bends BO₃ groups"}, {"frequency_cm-1": 678, "symmetry": "Au (∥ b)", "relative_intensity": 0, "raman_active": false, "kinetic_energy": "O 93%", "motion": "bends BO₃ groups"}, {"frequency_cm-1": 681, "symmetry": "Bg", "relative_intensity": null, "raman_active": true, "kinetic_energy": "O 91%", "motion": "bends BO₃ groups"}, {"frequency_cm-1": 700, "symmetry": "Bu (⊥ b)", "relative_intensity": 17, "raman_active": false, "kinetic_energy": "B 55%, O 44%", "motion": "bends BO₃ groups"}, {"frequency_cm-1": 703, "symmetry": "Au (∥ b)", "relative_intensity": 0, "raman_active": false, "kinetic_energy": "B 58%, O 42%", "motion": "bends BO₃ groups"}, {"frequency_cm-1": 709, "symmetry": "Bu (⊥ b)", "relative_intensity": 5, "raman_active": false, "kinetic_energy": "O 86%", "motion": "bends BO₃ groups"}, {"frequency_cm-1": 711, "symmetry": "Ag", "relative_intensity": null, "raman_active": true, "kinetic_energy": "O 85%", "motion": "bends BO₃ groups"}, {"frequency_cm-1": 715, "symmetry": "Bg", "relative_intensity": null, "raman_active": true, "kinetic_energy": "O 93%", "motion": "bends BO₃ groups"}, {"frequency_cm-1": 716, "symmetry": "Au (∥ b)", "relative_intensity": 3, "raman_active": false, "kinetic_energy": "O 91%", "motion": "bends BO₃ groups"}, {"frequency_cm-1": 729, "symmetry": "Bg", "relative_intensity": null, "raman_active": true, "kinetic_energy": "B 63%, O 37%", "motion": "bends BO₃ groups"}, {"frequency_cm-1": 740, "symmetry": "Ag", "relative_intensity": null, "raman_active": true, "kinetic_energy": "B 57%, O 42%", "motion": "bends BO₃ groups"}, {"frequency_cm-1": 749, "symmetry": "Au (∥ b)", "relative_intensity": 0, "raman_active": false, "kinetic_energy": "B 62%, O 37%", "motion": "bends BO₃ groups"}, {"frequency_cm-1": 758, "symmetry": "Bu (⊥ b)", "relative_intensity": 0, "raman_active": false, "kinetic_energy": "B 59%, O 40%", "motion": "bends BO₃ groups"}, {"frequency_cm-1": 760, "symmetry": "Bg", "relative_intensity": null, "raman_active": true, "kinetic_energy": "B 63%, O 37%", "motion": "bends BO₃ groups"}, {"frequency_cm-1": 761, "symmetry": "Ag", "relative_intensity": null, "raman_active": true, "kinetic_energy": "B 63%, O 37%", "motion": "bends BO₃ groups"}, {"frequency_cm-1": 946, "symmetry": "Au (∥ b)", "relative_intensity": 0, "raman_active": false, "kinetic_energy": "O 99%", "motion": "stretches B–O symmetrically"}, {"frequency_cm-1": 951, "symmetry": "Bg", "relative_intensity": null, "raman_active": true, "kinetic_energy": "O 99%", "motion": "stretches B–O symmetrically"}, {"frequency_cm-1": 952, "symmetry": "Bu (⊥ b)", "relative_intensity": 0, "raman_active": false, "kinetic_energy": "O 99%", "motion": "stretches B–O symmetrically"}, {"frequency_cm-1": 953, "symmetry": "Ag", "relative_intensity": null, "raman_active": true, "kinetic_energy": "O 99%", "motion": "stretches B–O symmetrically"}, {"frequency_cm-1": 964, "symmetry": "Bu (⊥ b)", "relative_intensity": 0, "raman_active": false, "kinetic_energy": "O 99%", "motion": "stretches B–O symmetrically"}, {"frequency_cm-1": 965, "symmetry": "Bg", "relative_intensity": null, "raman_active": true, "kinetic_energy": "O 99%", "motion": "stretches B–O symmetrically"}, {"frequency_cm-1": 971, "symmetry": "Au (∥ b)", "relative_intensity": 0, "raman_active": false, "kinetic_energy": "O 98%", "motion": "stretches B–O symmetrically"}, {"frequency_cm-1": 975, "symmetry": "Ag", "relative_intensity": null, "raman_active": true, "kinetic_energy": "O 99%", "motion": "stretches B–O symmetrically"}, {"frequency_cm-1": 1239, "symmetry": "Bu (⊥ b)", "relative_intensity": 42, "raman_active": false, "kinetic_energy": "B 75%, O 25%", "motion": "stretches B–O antisymmetrically"}, {"frequency_cm-1": 1240, "symmetry": "Ag", "relative_intensity": null, "raman_active": true, "kinetic_energy": "B 73%, O 27%", "motion": "stretches B–O antisymmetrically"}, {"frequency_cm-1": 1244, "symmetry": "Bg", "relative_intensity": null, "raman_active": true, "kinetic_energy": "B 73%, O 27%", "motion": "stretches B–O antisymmetrically"}, {"frequency_cm-1": 1247, "symmetry": "Au (∥ b)", "relative_intensity": 100, "raman_active": false, "kinetic_energy": "B 74%, O 26%", "motion": "stretches B–O antisymmetrically"}, {"frequency_cm-1": 1248, "symmetry": "Ag", "relative_intensity": null, "raman_active": true, "kinetic_energy": "B 73%, O 27%", "motion": "stretches B–O antisymmetrically"}, {"frequency_cm-1": 1248, "symmetry": "Bu (⊥ b)", "relative_intensity": 57, "raman_active": false, "kinetic_energy": "B 73%, O 27%", "motion": "stretches B–O antisymmetrically"}, {"frequency_cm-1": 1251, "symmetry": "Ag", "relative_intensity": null, "raman_active": true, "kinetic_energy": "B 74%, O 26%", "motion": "stretches B–O antisymmetrically"}, {"frequency_cm-1": 1257, "symmetry": "Bu (⊥ b)", "relative_intensity": 9, "raman_active": false, "kinetic_energy": "B 74%, O 26%", "motion": "stretches B–O antisymmetrically"}, {"frequency_cm-1": 1260, "symmetry": "Bg", "relative_intensity": null, "raman_active": true, "kinetic_energy": "B 75%, O 25%", "motion": "stretches B–O antisymmetrically"}, {"frequency_cm-1": 1282, "symmetry": "Au (∥ b)", "relative_intensity": 7, "raman_active": false, "kinetic_energy": "B 72%, O 28%", "motion": "stretches B–O antisymmetrically"}, {"frequency_cm-1": 1285, "symmetry": "Bg", "relative_intensity": null, "raman_active": true, "kinetic_energy": "B 72%, O 28%", "motion": "stretches B–O antisymmetrically"}, {"frequency_cm-1": 1306, "symmetry": "Bg", "relative_intensity": null, "raman_active": true, "kinetic_energy": "B 73%, O 27%", "motion": "stretches B–O antisymmetrically"}, {"frequency_cm-1": 1307, "symmetry": "Bu (⊥ b)", "relative_intensity": 21, "raman_active": false, "kinetic_energy": "B 73%, O 27%", "motion": "stretches B–O antisymmetrically"}, {"frequency_cm-1": 1313, "symmetry": "Au (∥ b)", "relative_intensity": 6, "raman_active": false, "kinetic_energy": "B 72%, O 28%", "motion": "stretches B–O antisymmetrically"}, {"frequency_cm-1": 1314, "symmetry": "Ag", "relative_intensity": null, "raman_active": true, "kinetic_energy": "B 71%, O 29%", "motion": "stretches B–O antisymmetrically"}, {"frequency_cm-1": 1385, "symmetry": "Au (∥ b)", "relative_intensity": 3, "raman_active": false, "kinetic_energy": "B 70%, O 30%", "motion": "stretches B–O antisymmetrically"}]}, "ground_state": {"method": "r²SCAN", "program": "dft", "energy_above_hull_meV_per_atom": 28, "magnetic_order": "none"}, "notes_on_the_results": {"notes": ["The Born charges, as means over directions and each element's atoms, are 2.14 for Zn, 2.13 for B and −1.78 for O. A line's dipole needn't follow from the mean Born charges, since their principal values run from 0.63 to 2.96 for B and from −2.82 to −0.86 for O."]}, "run_times": {"this_property": ["r²SCAN DFPT Γ-point phonons, permittivity and Born charges with their ground state (44 atoms, 25 k-points, further k-points of its own for the field's response): 1.9 min on 16 vCPUs (AMD EPYC)."]}}